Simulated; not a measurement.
{"formula": "Nb3WMo", "space_group": "C2/m", "property": "plasma frequency and Fermi velocity", "method": {"name": "r²SCAN", "program": "The DFT code and BoltzTraP2 26.3.1", "known_error": "In our tests on 28 metals, its plasma frequencies missed the measured ones by 13% in the median and were mostly too high, most of all in the magnets Fe and FeSn, at 1.7 and 2.6 times the measured."}, "notes": ["BoltzTraP2 interpolated the bands from 14910 irreducible k-points. The sums over the Fermi surface are at 300 K, without spin–orbit coupling. The plasma frequency is Drude's, unscreened. All electrons are taken to have one mean free path λ, which isn't calculated. Correlations that make electrons heavier are left out."], "caution": "The crystal's structure or ground state is in some doubt; see the notes after the results.", "structure": {"cell": {"a": 10.246, "b": 3.223, "c": 10.289, "beta": 90.86}, "sites": [["Nb", "4i", 0.1449, 0, 0.4515], ["Nb", "4i", 0.2485, 0, 0.7494], ["Nb", "4i", 0.3537, 0, 0.0478], ["W", "4i", 0.0487, 0, 0.1534], ["Mo", "4i", 0.4517, 0, 0.347]], "relaxed_in": "r²SCAN", "starting_structure": "a calculated one from the Alexandria database"}, "values": {"plasma_frequency_eV": 6.97, "rms_fermi_velocity_1e5_m_per_s": 6.7, "resistivity_times_mean_free_path_1e-16_ohm_m2": 7.23, "lowest_plasma_frequency_eV": 6.45, "highest_plasma_frequency_eV": 7.76, "resistivity_times_mean_free_path_along_best_axis_1e-16_ohm_m2": 5.79, "resistivity_times_mean_free_path_along_worst_axis_1e-16_ohm_m2": 8.62}, "ground_state": {"method": "r²SCAN", "program": "dft", "energy_above_hull_meV_per_atom": 20, "magnetic_order": "none"}, "notes_on_the_results": {"notes": ["The plasma frequency is 7.76 eV along b, 6.62 along a and 6.45 along c, with a root mean square of 6.97. On their own k-mesh, these sums have 0.70 states per eV and atom at the Fermi level.", "The resistivity times λ is 5.79 × 10⁻¹⁶ Ω m² along b, 7.92 at 11° from a and 8.62 at 11° from the normal to the ab plane, with a harmonic mean of 7.23.", "The remaining notes are on the crystal's structure and ground state.", "Another structure of this formula, one from OQMD in space group C2/m too but with its atoms arranged differently, lies 16 meV per atom below the crystal."]}, "run_times": {"this_property": ["r²SCAN single point with band energies, 28 runs (10 atoms, 288 k-points): from 10 s (bands at 128 k-points) to 87 s (bands at 1,242 k-points) on 16 vCPUs, summing to 13 min.", "BoltzTraP2, band interpolation and Boltzmann transport, 4 runs (10 atoms, 12 bands): from 8 s (348 irreducible k-points) to 36 s (2,597 irreducible k-points) on 4 vCPUs (Intel Xeon), summing to 65 s.", "BoltzTraP2, band interpolation and Boltzmann transport, 2 runs (10 atoms, 12 bands): 2.0 min (6,696 irreducible k-points) and 13 min (14,910 irreducible k-points) on 32 vCPUs.", "Together these used 12 vCPU-hours."]}}